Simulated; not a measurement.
{"formula": "NaHg2O2I", "space_group": "P6_222", "property": "refractive index and optical absorption", "method": {"name": "r²SCAN by independent particles, moved to HSE06's gap, without excitons, local fields, phonons or spin–orbit coupling", "program": "dft", "known_error": "In our tests on 54 crystals with direct gaps over 1.2 eV, it missed the refractive index measured below the gap by 3% on average, while Abbe numbers were about a quarter too high, and absorption near the edge was often only half the measured."}, "notes": ["If p, d or f levels of Hg and I form a band edge, spin–orbit coupling mixes them, which can brighten a weak or forbidden transition, though not one that parity forbids, and can shrink the spread between polarisations.", "The onsets share the error of HSE06's gap. In our tests on 150 semiconductors to which it gave 1 to 4 eV, HSE06 missed the measured gap by 0.3 eV on average, and was up to about 1 eV too narrow in ionic ones.", "The remaining notes are on the crystal's structure and ground state.", "The gap in r²SCAN is typically 20 to 30% too narrow, by our tests.", "With spin–orbit coupling a gap in r²SCAN is usually too narrow, so it needn't be nearer the real one than the gap without."], "caution": "Some of these results are doubtful; see the notes after them.", "values": {"refractive_index_at_long_wavelengths": 2.2, "electronic_permittivity": 4.82, "refractive_index_at_589_nm": 2.31, "refractive_index_at_589_nm_by_polarisation": {"across c": 2.39, "along c": 2.14}, "birefringence_at_long_wavelengths": 0.205, "birefringence_at_589_nm": 0.246, "abbe_number": null, "onset_of_direct_absorption_at_1_per_μm_eV": 3.41, "onset_above_band_gap_eV": 0.86, "onset_of_direct_absorption_at_10_per_μm_eV": 3.73, "direct_absorption_at_589_nm_per_μm": 0, "efficiency_of_an_ideal_solar_cell_0.5_μm_thick_by_direct_absorption_percent": 2.5}, "structure": {"cell": {"a": 6.692, "c": 10.117}, "sites": [["Na", "3a", 0, 0, 0], ["Hg", "6f", 0.5, 0, 0.167], ["O", "6j", 0.1497, 0.2994, 0.5], ["I", "3d", 0.5, 0, 0.5]], "relaxed_in": "r²SCAN", "starting_structure": "a measured one from the Crystallography Open Database"}, "ground_state": {"method": "r²SCAN", "program": "dft", "energy_above_hull_meV_per_atom": 0, "magnetic_order": "none"}, "notes_on_the_results": {"notes": ["Every transition is moved up by 0.66 eV, which makes the least direct gap 2.74 eV, as in HSE06. The band gap in HSE06 is 2.55 eV, and without phonons nothing is absorbed between the two.", "The transition across r²SCAN's least direct gap, at Γ, is weak: its Kane energy 2|p|²/m is 0.16 eV, as a mean over polarisations (0.00 across c and 0.48 along c). The first transition at that point whose mean Kane energy is 1 eV or more lies 0.85 eV higher.", "Direct absorption that is under 1 per μm, but can still matter in a thick piece, begins at the least direct gap of 2.74 eV.", "Some polarisation reaches 1 per μm at 3.28 eV, and at 3.42 eV all of them do, a spread of 0.14 eV. By axis, it is first reached at 3.42 eV across c and 3.28 eV along c.", "Up to 10 eV, the mean ε₂, smoothed, has a peak of 7.8 at 6.0 eV.", "The mean index rises by 0.0939 from 656 to 486 nm, for an Abbe number of 13.9, which doesn't count, since the crystal absorbs at or near those wavelengths.", "Sunlight (AM1.5G) offers 5.6 mA/cm² above the band gap of 2.55 eV, of which a film 500 nm thick on a mirror, with no reflection at its front, absorbs 1.2 by direct transitions. With only the radiative loss of a perfect absorber with that gap, a film's efficiency would be 2.5%.", "Spin–orbit coupling, which is left out, narrows the least direct gap by 0.11 eV, and may move the onsets by as much."]}, "run_times": {"this_property": ["HSE06 single point with band energies (18 atoms, 48 k-points, bands at 4 k-points): 81 s on 16 vCPUs (AMD EPYC).", "r²SCAN single point with independent-particle optics, 2 runs (18 atoms, 75 k-points): 38 s (1 k-point for the optics, 30 empty bands) and 13 min (74 empty bands) on 4 vCPUs (AMD EPYC).", "Together these used 75 vCPU-minutes."]}}